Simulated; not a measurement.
{"formula": "BiN2F5", "space_group": "Immm", "property": "phonon spectrum", "method": {"name": "harmonic phonons by finite displacements in r²SCAN+rVV10", "program": "The DFT code for the forces and phonopy 4.13 for the interpolation, with our own scripts for the force constants and sums", "known_error": "In our tests of r²SCAN on insulators without moments, the highest optical frequency at Γ, without any longitudinal shift, was typically 1.3% from the measured one (91 crystals) and the entropy at 298 K 1.2% (62), with nine in ten within about 6 and 4%, but one soft polar mode was 30% too low."}, "notes": ["The force constants are from frozen waves at 5 distinct wavevectors, on a superlattice that is at least 8 Å across. One further wave was calculated apart, and the interpolation doesn't use it.", "The LO–TO splitting is from Born charges and ε∞ found by perturbation theory with r²SCAN.", "The sums over the modes are given whether or not the crystal survives to each temperature, and leave out anharmonicity and thermal expansion.", "An instability between the calculated wavevectors could be missed, as could a weak one to a uniform strain.", "The Debye temperature is that of a Debye spectrum with the same mean frequency, and can lie far from the usual one, which rests on the sound waves.", "The dispersion's lines are in the reciprocal axes of the conventional cell, and run from Γ up to the wave that doubles the primitive cell. A point with * is interpolated, which is least sure for the lowest branches, and can make a real mode imaginary. At ζ = 0 the longitudinal modes have their shift for that direction. On a superlattice under 10 Å across, a low mode with * can be off by half or more, as one was in our test of HfVGe. Here the interpolation may well make the lowest modes too soft.", "A negative frequency is an imaginary one.", "Wavevectors q are in the reciprocal axes of the conventional cell.", "The vibrations are calculated without spin–orbit coupling, which can shift them with such heavy atoms."], "caution": "Some of these results are doubtful; see the notes after them.", "structure": {"cell": {"a": 4.274, "b": 7.269, "c": 8.795}, "sites": [["Bi", "2a", 0, 0, 0], ["N", "4h", 0, 0.0752, 0.5], ["F", "2b", 0, 0.5, 0.5], ["F", "8l", 0, 0.1897, 0.1587]], "relaxed_in": "r²SCAN+rVV10", "starting_structure": "a calculated one from the Alexandria database"}, "values": {"has_imaginary_modes": null, "highest_frequency_cm-1": 2414, "optical_frequencies_at_gamma_cm-1": [50, 75, 85, 86, 89, 92, 137, 140, 143, 153, 161, 166, 200, 202, 229, 437, 577, 586, 603, 605, 2414], "frequencies_at_zone_boundary_cm-1": {"q = (0, 0, 1)": [12, 27, 39, 42, 72, 76, 87, 89, 123, 130, 139, 144, 152, 157, 161, 205, 212, 235, 437, 549, 582, 620, 626, 2414], "q = (0, 1/2, 1/2)": [24, 27, 35, 41, 69, 85, 96, 98, 109, 123, 133, 149, 154, 158, 162, 200, 222, 229, 437, 569, 585, 604, 630, 2414], "q = (1/2, 1/2, 0)": [33, 35, 50, 53, 78, 79, 80, 92, 106, 122, 133, 144, 190, 194, 201, 207, 232, 232, 508, 563, 586, 611, 612, 2414], "q = (1/2, 0, 1/2)": [37, 37, 53, 54, 72, 78, 92, 92, 92, 93, 144, 150, 195, 198, 199, 209, 229, 236, 509, 562, 586, 610, 613, 2414]}, "dispersion_cm-1": {"(ζ, 0, 0)": {"ζ = 0": [0, 0, 0, 50, 83, 85, 86, 89, 92, 137, 140, 153, 161, 166, 200, 202, 206, 229, 525, 577, 586, 603, 605, 2414], "ζ = 1/4*": [27, 32, 53, 75, 76, 87, 90, 90, 93, 111, 126, 142, 182, 188, 201, 206, 221, 229, 524, 573, 587, 605, 607, 2414], "ζ = 1/2*": [29, 34, 52, 55, 70, 78, 92, 92, 95, 95, 143, 150, 193, 197, 200, 209, 229, 236, 511, 563, 586, 610, 612, 2414], "ζ = 3/4*": [17, 35, 37, 75, 76, 79, 85, 98, 109, 118, 120, 150, 173, 187, 190, 207, 209, 232, 472, 553, 584, 617, 621, 2414], "ζ = 1": [12, 27, 39, 42, 72, 76, 87, 89, 123, 130, 139, 144, 152, 157, 161, 205, 212, 235, 437, 549, 582, 620, 626, 2414]}, "(0, ζ, 0)": {"ζ = 0": [0, 0, 0, 50, 75, 85, 88, 89, 92, 137, 140, 143, 153, 161, 166, 202, 223, 229, 437, 577, 586, 605, 624, 2414], "ζ = 1/4": [4, 16, 19, 49, 72, 88, 92, 93, 95, 128, 142, 147, 151, 160, 166, 203, 220, 230, 437, 572, 586, 609, 624, 2414], "ζ = 1/2*": [14, 24, 28, 51, 70, 87, 96, 98, 103, 125, 143, 146, 151, 157, 164, 204, 212, 233, 437, 564, 585, 617, 623, 2414], "ζ = 3/4*": [20, 26, 36, 45, 70, 82, 91, 93, 114, 131, 138, 148, 149, 160, 160, 207, 209, 235, 437, 554, 583, 621, 623, 2414], "ζ = 1": [12, 27, 39, 42, 72, 76, 87, 89, 123, 130, 139, 144, 152, 157, 161, 205, 212, 235, 437, 549, 582, 620, 626, 2414]}, "(0, 0, ζ)": {"ζ = 0": [0, 0, 0, 50, 75, 85, 86, 89, 92, 137, 141, 143, 153, 161, 166, 200, 222, 229, 437, 577, 586, 603, 625, 2414], "ζ = 1/4*": [2, 14, 19, 47, 75, 80, 86, 88, 99, 137, 140, 140, 154, 161, 164, 201, 220, 231, 437, 571, 586, 607, 625, 2414], "ζ = 1/2*": [-9, 27, 34, 41, 75, 75, 87, 88, 110, 136, 139, 139, 156, 160, 162, 203, 216, 234, 437, 561, 584, 614, 626, 2414], "ζ = 3/4*": [-10, 34, 36, 41, 73, 76, 87, 88, 119, 132, 139, 142, 155, 157, 161, 204, 213, 235, 437, 553, 583, 619, 626, 2414], "ζ = 1": [12, 27, 39, 42, 72, 76, 87, 89, 123, 130, 139, 144, 152, 157, 161, 205, 212, 235, 437, 549, 582, 620, 626, 2414]}}, "density_of_states": {"bin_width_cm-1": 200, "percent_of_modes": [61, 14, 12, 8, 0, 0, 0, 0, 0, 0, 0, 0, 4]}, "mean_frequency_cm-1": 311, "mean_frequency_by_element_cm-1": {"Bi": 146, "N": 486, "F": 275}, "debye_temperature_of_the_mean_frequency_K": 597, "widest_gap_cm-1": 1784, "branch_groups": [{"branches": 18, "range_cm-1": [0, 237], "kinetic_energy_percent": {"F": 57, "N": 28, "Bi": 15}}, {"branches": 1, "range_cm-1": [437, 525], "kinetic_energy_percent": {"F": 98}}, {"branches": 2, "range_cm-1": [549, 587], "kinetic_energy_percent": {"F": 100}}, {"branches": 2, "range_cm-1": [603, 630], "kinetic_energy_percent": {"F": 85, "Bi": 15}}, {"branches": 1, "range_cm-1": [2414, 2414], "kinetic_energy_percent": {"N": 100}}], "zero_point_energy_meV_per_atom": 57.9, "vibrational_free_energy_meV_per_atom": {"50 K": 57, "100 K": 51, "200 K": 30, "298 K": 0, "600 K": -132, "1000 K": -363}, "vibrational_entropy_J_per_K_mol_atoms": {"50 K": 6.2, "100 K": 14.2, "200 K": 25.7, "298 K": 33.7, "600 K": 49.2, "1000 K": 61.2}, "isochoric_heat_capacity_J_per_K_mol_atoms": {"50 K": 8.6, "100 K": 14.3, "200 K": 18.8, "298 K": 20.9, "600 K": 23.1, "1000 K": 24.0}, "isochoric_specific_heat_at_298_K_J_per_g_K": 0.504, "mean_on_site_force_constant_N_per_m": {"Bi": 630, "N": 809, "F": 133}, "rms_displacement_along_one_axis_at_298_K_Å": null, "rms_displacement_along_one_axis_at_0_K_Å": null, "rms_displacement_by_axis_at_298_K_Å": null}, "ground_state": {"method": "r²SCAN+rVV10", "program": "dft", "energy_above_hull_meV_per_atom": 62, "magnetic_order": "none"}, "notes_on_the_results": {"notes": ["No mode is imaginary at the wavevectors that were calculated. Between them the interpolation dips to 11i cm⁻¹ in a few modes, which is probably its own error. Calculated directly at q = (0, 0, 2/3), where it gave 11i, the lowest mode is 9 cm⁻¹. At its other dips, calculated directly, the lowest mode is 4 cm⁻¹ at q = (0, 1/4, 0).", "The optical frequencies at Γ are without the shift of the longitudinal modes, which takes none above the highest.", "The zone's boundary is listed only where a wave doubles the cell. The softest mode there has 63% of its kinetic energy on Bi and 29% on F, and moves the atoms mostly along b.", "The displacements are unsettled and may be far off, and the sums at 50 to 200 K are less sure than the rest, since they rest on the longest waves, which the interpolation makes too soft.", "A mode at Γ or on the zone's boundary is too soft, beside the calculation's noise, to be sure of its frequency or that it's real.", "The remaining notes are on the crystal's structure and ground state.", "The crystal's relaxation began in space group P-1 with 8 atoms in the primitive cell, and ended within 0.03 Å of the higher symmetry of space group Immm.", "Spin–orbit coupling narrows the gap in r²SCAN+rVV10 little, if at all. In our tests on such compounds of Pb, Bi or Po, that gap was typically 20 to 30% narrower than HSE06's, which may itself be too wide."]}, "run_times": {"this_property": ["r²SCAN+rVV10 single point, 13 runs (8 atoms): from 7 s (144 k-points) to 25 s (168 k-points) on 4 vCPUs (AMD EPYC), summing to 3.6 min.", "r²SCAN+rVV10 single point, 41 runs: from 7 s (16 atoms, 64 k-points) to 44 s (64 atoms, 21 k-points) on 16 vCPUs, summing to 9.2 min.", "r²SCAN DFPT permittivity and Born charges with their ground state (8 atoms, 72 k-points, further k-points of its own for the field's response): 9 s on 16 vCPUs (AMD EPYC).", "phonopy, phonon spectrum and thermal properties from given force constants (8 atoms): 3 s on 4 vCPUs (Intel Xeon).", "phonopy, phonon density of states from given force constants (8 atoms): 2 s on 4 vCPUs (Intel Xeon).", "phonopy, phonon dispersion from given force constants (8 atoms): 2 s on 4 vCPUs (Intel Xeon).", "Together these used 2.7 vCPU-hours."]}}